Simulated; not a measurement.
{"formula": "Y2Cu15Al2", "space_group": "R-3m", "property": "relaxed structure and formation energy", "method": {"name": "r²SCAN", "program": "dft", "known_error": "On alloys and other crystals with few anions or none in our tests, it missed measured formation enthalpies by 0.05 eV per atom and volumes by 1.5% on average. Its competing phases and elements may have used any of our builds. Put on one zero, their energies agreed within 0.13 meV per atom in nine of ten, but about one magnetic run in fifty ended in another state."}, "notes": ["A learned potential took the relaxation's first steps, and DFT finished it. No distortion of lower symmetry was looked for, except any that an order of spins or orbitals brings, so the crystal may be unstable against one.", "The hull is built from a list of measured and predicted phases of these elements, in the same method. Most of those were relaxed by a learned potential and then loosely by DFT, which in a few left the potential's cell as it was.", "In our tests the cohesive energies of 22 transition metals missed by 0.4 eV per atom on average, and a compound carries its elements' errors in proportion.", "The states at the Fermi level are averaged over about 0.1 eV.", "A label such as Cu1 counts that element's sites, in the structure's order.", "The formation energy is relative to hcp Y (ferromagnetic in r²SCAN, unlike the real metal; the moments lower that metal by about 40 meV per Y atom), fcc Cu and fcc Al.", "Our list of phases has no other structure of this formula, so none was compared."], "values": {"formation_energy_eV_per_atom": -0.178, "energy_above_hull_meV_per_atom": 31, "cohesive_energy_eV_per_atom": 4.06, "band_gap_eV": 0.0, "states_at_fermi_level_per_eV_per_atom": 0.49, "unenhanced_sommerfeld_coefficient_mJ_per_K2_per_mol_of_atoms": 1.16, "density_g_per_cm3": 7.56, "volume_Å3_per_atom": 13.71, "magnetic_order": "none", "dimensions_of_bonding": 3, "is_polar": false, "nearest_neighbours_Å": {"Cu–Cu": 2.45, "Cu–Al": 2.57, "Y–Cu": 2.99}, "neighbours": {"Y": "18 Cu at 2.99 to 3.36 Å and 1 Al at 3.10 Å", "Cu1": "8 Cu (4 at 2.45 and 4 at 2.46 Å), 2 Al at 2.57 Å and 2 Y at 3.36 Å [icosahedron]", "Cu2": "8 Cu at 2.46 to 2.61 Å, 2 Al at 2.81 Å and 2 Y at 3.01 Å [distorted icosahedron]", "Cu3": "8 Cu at 2.45 to 2.61 Å, 1 Al at 2.63 Å and 3 Y (1 at 2.99, 1 at 3.21 and 1 at 3.23 Å) [distorted icosahedron]", "Al": "12 Cu (3 at 2.57, 3 at 2.63 and 6 at 2.81 Å), 1 Al at 2.59 Å and 1 Y at 3.10 Å"}, "shortest_distances_of_other_pairs_Å": {"Y–Y": 3.79}, "lowest_mixture_of_other_formulas": [{"formula": "YCu4Al", "space_group": "Cmmm", "share_of_atoms": 0.632, "formation_energy_eV_per_atom": -0.332, "structure_is_by_analogy": true}, {"formula": "Cu", "share_of_atoms": 0.368}], "energy_above_that_mixture_meV_per_atom": 31}, "structure": {"cell": {"a": 8.468, "c": 12.582}, "sites": [["Y", "6c", 0, 0, 0.3496], ["Cu", "9d", 0.5, 0, 0.5], ["Cu", "18f", 0.2942, 0, 0], ["Cu", "18h", 0.1669, 0.8331, 0.4858], ["Al", "6c", 0, 0, 0.1031]], "relaxed_in": "r²SCAN", "before_relaxation": {"source": "a calculated one from the Alexandria database", "space_group": "R-3m", "cell": {"a": 8.566, "c": 12.712}, "sites": [["Y", "6c", 0, 0, 0.3497], ["Cu", "9d", 0.5, 0, 0.5], ["Cu", "18f", 0.2965, 0, 0], ["Cu", "18h", 0.1666, 0.8334, 0.4851], ["Al", "6c", 0, 0, 0.1038]]}}, "notes_on_the_results": {"notes": ["The relaxed crystal is itself among the listed phases, one from Alexandria.", "No lower state came from starting with parallel spins."]}, "run_times": {"relaxation_and_ground_state": ["The learned potential PET-MAD, first guess at the structure, which DFT may not use (19 atoms): 12 s on 4 vCPUs (Intel Xeon).", "r²SCAN single point, 2 runs (19 atoms): 12 s (50 k-points, spin-polarised) and 20 s (175 k-points, light settings) on 4 vCPUs.", "r²SCAN single point, 3 runs (19 atoms): from 9 s (400 k-points) to 14 s (175 k-points, spin-polarised, light settings) on 16 vCPUs, summing to 36 s.", "r²SCAN relaxation, 2 runs (19 atoms): 20 s (175 k-points, 5 steps) and 26 s (400 k-points, 6 steps) on 16 vCPUs (Intel Xeon).", "r²SCAN single point with band energies (19 atoms, 175 k-points, bands at 110 k-points): 11 s on 16 vCPUs (AMD EPYC).", "Together these used 28 vCPU-minutes."]}}